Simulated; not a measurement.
{"material": "Fd-3m MgAl₂O₄(100) on P6₃mc MoN(10-10)", "what": "A dielectric film's permittivity, and the inverse capacitance of its ideal interface, calculated in r²SCAN+rVV10", "check_against_measurements": "The interface capacitance from this method failed its check against measurements, so it is only an ideal, abrupt interface's and shouldn't be taken for a real device's. On six measured capacitors it did worse than guessing, being about 60 m²/F too low for two of amorphous Al₂O₃, for which sapphire stood in, and from 7 too low to 9 too high for the others. The permittivities were far better than guessing, but also missed the bars that were set beforehand: the static one through a few crystals with soft modes, and the electronic one narrowly.", "cell": {"method": "Both lattices are from r²SCAN+rVV10 in VASP, and the electrode is strained to fit the film. This is the pair's smallest fit, whose faces needn't be those that would grow. The learned potential PET-MAD, with D3's dispersion, relaxed 128 placings and chose the endings and how the two lie. r²SCAN+rVV10 in our DFT code then relaxed the stack to 0.01 eV/Å, within any symmetry that it nearly had, and with the electrode's last 3 Å held where that potential left it. The DFT runs have no spin. It wasn't searched for unstable modes, and nothing tests whether the two would react.", "film": {"bulk_lattice_lengths_A": [8.062, 8.062, 8.062], "atoms": 77, "thickness_between_outer_atoms_A": 22.9, "plane_at_the_interface_before_relaxing": "2 O and 1 Al"}, "electrode": {"bulk_lattice_lengths_A": [5.733, 5.733, 5.637], "atoms": 32, "thickness_between_outer_atoms_A": 8.9, "plane_at_the_interface_before_relaxing": "2 N", "strain_in_the_plane": "+1.1% and −0.6%"}, "shortest_distance_across": "1.89 Å, from the electrode's N to the film's Al"}, "with_frozen_ions": {"method": "r²SCAN+rVV10, with electrons and then holes drawn in by a charged sheet over the film. The ions are frozen.", "program": "our DFT code", "no_value": "The gate changed the filling of the film's own levels by more than our limit, which is 2% of the added carriers, with both electrons and holes. That says nothing of a real stack's leakage, since this functional's gaps are too narrow and the levels may belong to the film's cut faces."}, "bulk_crystal": {"method": "The dielectric response of the film's bulk crystal in r²SCAN+rVV10, along the film's normal, at 0 K and in a fixed cell", "program": "our DFT code", "known_error": "Against measurements, the electronic value was 5% too high on average (41 crystals). The static one was a median of 5% off (43), but up to 60% too high where a mode is soft, and over three times too high in rutile.", "pressure_at_this_lattice_GPa": 0.7, "static_permittivity": 7.88, "electronic_permittivity": 2.94}, "structure": {"about": "As relaxed above. The first 77 atoms are the film's.", "cell_in_the_plane_A": [[5.7, 0.0], [0.0, 5.7]], "symbols": "O Al O Mg O O Al Al O O Mg O O Al Al O O Mg O O Al Al O O Mg O O Al Al O O Mg O O Al Al O O Mg O O Al Al O O Mg O O Al Al O O Mg O O Al Al O O Mg O O Al Al O O Mg O O Al Al O O Mg O Al O N N Mo Mo Mo Mo N N N N Mo Mo Mo Mo N N N N Mo Mo Mo Mo N N N N Mo Mo Mo Mo N N", "positions_A": "4.04 0.40 38.56; 2.72 1.15 37.94; 1.15 1.79 38.00; 5.52 0.28 37.41; 2.68 3.98 36.30; 2.85 1.54 36.18; 1.24 2.78 36.28; 4.11 2.92 35.94; 5.48 1.60 35.93; 5.54 4.15 36.17; 2.77 5.57 35.15; 4.32 2.94 34.13; 1.14 2.87 34.25; -0.06 4.31 34.13; 5.60 1.45 34.09; 1.19 5.72 34.01; 4.33 5.71 33.98; 2.70 2.86 33.09; -0.09 1.29 32.19; -0.07 4.45 32.19; 4.19 0.00 32.09; 1.34 0.01 32.09; 2.75 4.44 31.97; 2.76 1.28 31.97; -0.10 2.87 31.09; 1.49 0.02 30.17; 4.03 0.01 30.17; 2.76 1.44 30.07; 2.75 4.29 30.07; 4.03 2.86 29.95; 1.48 2.86 29.95; 5.61 0.01 29.06; 2.76 4.13 28.15; 2.76 1.59 28.15; 1.33 2.86 28.05; 4.18 2.86 28.05; -0.09 1.59 27.93; 5.61 4.14 27.93; 2.76 0.01 27.04; 4.34 2.86 26.13; 1.18 2.86 26.13; -0.09 4.29 26.03; -0.09 1.44 26.03; 1.18 0.01 25.91; 4.33 0.01 25.91; 2.76 2.86 25.02; 5.61 1.28 24.11; 5.61 4.44 24.11; 4.18 0.01 24.01; 1.33 0.01 24.01; 2.76 4.44 23.89; 2.76 1.29 23.89; 5.61 2.86 22.99; 1.49 0.01 22.09; 4.03 0.01 22.09; 2.76 1.44 21.99; 2.76 4.29 21.99; 4.03 2.86 21.87; 1.50 2.86 21.87; -0.09 0.01 20.99; 2.76 4.14 20.06; 2.76 1.59 20.06; 1.35 2.87 19.96; 4.18 2.87 19.98; -0.07 1.60 19.88; -0.07 4.13 19.88; 2.81 0.02 18.90; 4.33 2.87 18.04; 1.15 2.87 18.00; 5.57 4.30 18.02; 5.57 1.43 18.03; 1.19 0.02 17.74; 4.45 0.01 17.92; 2.78 2.87 16.80; 2.73 4.35 15.64; 1.72 5.72 16.00; 2.72 1.40 15.64; 2.87 1.45 6.01; 2.91 4.30 6.00; 1.61 2.91 6.74; 1.60 5.69 6.76; 4.27 0.04 6.77; 4.27 2.85 6.77; 0.08 1.45 7.22; 0.05 4.30 7.23; 2.89 2.87 8.31; 2.91 0.02 8.32; 4.36 1.46 9.01; 4.35 4.28 9.01; 1.46 4.31 9.00; 1.46 1.43 9.00; 0.07 2.87 9.90; 0.02 0.02 9.90; 2.88 4.30 10.70; 2.94 1.45 10.70; 1.50 0.06 11.59; 1.49 2.84 11.55; 4.31 2.91 11.63; 4.31 5.69 11.62; 0.06 4.31 12.33; 5.72 1.45 12.32; 2.85 5.73 13.26; 2.99 2.87 13.25; 4.38 4.37 13.92; 4.38 1.38 13.92; 1.44 1.57 13.83; 1.45 4.18 13.82; 0.23 5.73 14.85; 5.71 2.88 14.74"}, "notes_on_the_results": {"warnings": ["At the interface, 1 O of the film's atoms lost at least half of their bonds within it."]}, "run_times": ["structure search with the learned potential PET-MAD and D3 (109 atoms): 405 s on 16 vCPUs (AMD EPYC).", "r²SCAN+rVV10 relaxation of the stack in our DFT code (109 atoms): 354 s on 16 vCPUs (AMD EPYC).", "r²SCAN+rVV10 gating of the stack with frozen ions in our DFT code, 2 runs (109 atoms): 497 to 502 s each on 16 vCPUs (AMD EPYC).", "r²SCAN+rVV10 dielectric response of the bulk crystal in our DFT code (14 atoms): 46 s on 16 vCPUs (AMD EPYC)."]}